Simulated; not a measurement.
{"formula": "Eu5SiO4Cl6", "space_group": "C2/c", "property": "band gap", "method": {"name": "HSE06, without phonons or spin–orbit coupling", "program": "our DFT code", "known_error": "In our tests on three rock-salt chalcogenides of divalent europium, HSE06's gap was 1 to 1.5 eV narrower than the measured one, and we have no test on its other compounds."}, "notes": ["With divalent europium this gap depends on the code: VASP's is usually about 0.3 eV narrower than our DFT code's.", "HSE06 with spin–orbit coupling isn't set up here for magnets.", "The remaining notes are on the crystal's structure and ground state.", "r²SCAN can make the volume of a compound of divalent Eu 5% too small.", "r²SCAN puts europium's filled 4f states too high, so the real gap may be much wider than r²SCAN's.", "r²SCAN can choose the wrong magnetic order, or give one to a crystal that really has none."], "structure": {"cell": {"a": 8.918, "b": 13.93, "c": 11.102, "beta": 103.41}, "sites": [["Eu", "4e", 0, 0.7004, 0.25], ["Eu", "8f", 0.054, 0.1293, 0.4812], ["Eu", "8f", 0.1519, 0.4212, 0.1316], ["Si", "4e", 0, 0.9223, 0.25], ["O", "8f", 0.0818, 0.0187, 0.8744], ["O", "8f", 0.1291, 0.1484, 0.7126], ["Cl", "4c", 0.25, 0.25, 0], ["Cl", "4e", 0, 0.2546, 0.25], ["Cl", "8f", 0.1307, 0.3507, 0.5477], ["Cl", "8f", 0.176, 0.4694, 0.8601]], "relaxed_in": "r²SCAN", "starting_structure": "a measured one from the Crystallography Open Database"}, "values": {"band_gap_eV": 3.12, "gap_type": "direct", "valence_top_at": "Γ", "conduction_bottom_at": "Γ", "least_direct_gap_eV": 3.12, "band_gap_with_spin_orbit_eV": null}, "ground_state": {"method": "r²SCAN", "program": "our DFT code", "energy_above_hull_meV_per_atom": 0, "band_gap_eV": 1.16, "magnetic_order": "ferromagnetic"}, "notes_on_the_results": {"notes": ["Both edges belong to the majority spin."]}, "run_times": {"this_property": ["Our DFT code, HSE06 single point with band energies (32 atoms, 12 k-points, bands at 5 k-points, spin-polarised): 76 s on 32 vCPUs (AMD EPYC)."]}}